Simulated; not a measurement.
{"formula": "Ag2CuF4", "space_group": "C2/m", "property": "band gap and magnetic moments under pressure", "method": {"name": "r²SCAN, from cells of slightly less and more volume with the shape and atoms relaxed, at 0 K", "program": "dft", "known_error": "In our tests of r²SCAN on nine mostly stiff crystals without moments, the gap's dE/d ln V was on average 1.0 eV from the measured one and its dE/dP 7 meV per GPa, though a soft crystal's error per GPa can be many times that, and those tests say nothing of a magnet's slopes."}, "notes": ["The remaining notes are on the crystal's structure and ground state.", "r²SCAN can choose the wrong magnetic order, or give one to a crystal that really has none."], "caution": "Some of these results are doubtful; see the notes after them.", "structure": {"cell": {"a": 9.902, "b": 4.821, "c": 3.774, "beta": 91.84}, "sites": [["Ag", "4i", 0.3369, 0, 0.5147], ["Cu", "2a", 0, 0, 0], ["F", "2b", 0, 0.5, 0], ["F", "2c", 0, 0, 0.5], ["F", "4i", 0.1888, 0, 0.0199]], "relaxed_in": "r²SCAN", "starting_structure": "a calculated one from the Alexandria database"}, "values": {"gap_slope_with_pressure_meV_per_GPa": null, "gap_slope_with_log_volume_eV": null, "least_direct_gap_slope_with_log_volume_eV": 0.03, "log_moment_slope_with_log_volume": 0.04, "hydrostatic_bulk_modulus_GPa": 54.1}, "ground_state": {"method": "r²SCAN", "program": "dft", "energy_above_hull_meV_per_atom": 35, "band_gap_eV": 1.01, "magnetic_order": "antiferromagnetic"}, "notes_on_the_results": {"notes": ["With 2% less and more volume (steps of 0.02 in ln V), and the shape and atoms relaxed, in the same magnetic order, the pressure changes by +1.20 and −0.96 GPa, which is a bulk modulus of 54.1 GPa. Each 1% of volume changes a by 0.25%, b by 0.67% and c by 0.11%, and the angles too.", "The r²SCAN gap changes by −94 meV when squeezed and by +113 meV when stretched. Those make no single slope. The squeezed side alone gives a dE/d ln V of 4.71 eV and the stretched side 5.67, and neither counts as a result.", "The least direct gap changes by +3 meV when squeezed and by +4 meV when stretched, so its dE/d ln V is 0.03 eV and its dE/dP is −0.6 meV per GPa. The two sides differ, so that slope is rough.", "The integral of the spin density's size, which is 0.14 μB per atom, changes by −0.08% when squeezed and by +0.07% when stretched, so d ln m/d ln V is 0.04.", "A slope of under 1 eV in the volume is within the method's error, so even its sign is unsure.", "The remaining notes are on the crystal's structure and ground state.", "The crystal's relaxation began in space group I4/mmm with 7 atoms in the primitive cell, and didn't keep that symmetry.", "The crystal lies 35 meV per atom above another structure of this formula, one from our own calculations in space group P2_1/c.", "Against the structure on which the magnetic orders were first compared, the lowest one's relaxation strains the crystal by up to 28.2% and shifts atoms by up to 0.77 Å.", "Without a U, the gap in r²SCAN of a compound with moments on an open d shell can be several times too narrow."]}, "run_times": {"this_property": ["r²SCAN relaxation in a fixed cell, 9 runs (14 atoms, 240 k-points, spin-polarised): from 12 s (1 step) to 27 s (3 steps) on 16 vCPUs, summing to 3.1 min.", "r²SCAN single point with band energies, 3 runs (14 atoms, 240 k-points, bands at 44 k-points, spin-polarised): 12 to 14 s each on 16 vCPUs, summing to 39 s.", "Together these used 60 vCPU-minutes."]}}